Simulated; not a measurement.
{"formula": "VCo2Pd", "space_group": "R-3m", "property": "relaxed structure and formation energy", "method": {"name": "r²SCAN", "program": "dft", "known_error": "On magnetic metals in our tests, it missed measured formation enthalpies by 0.08 eV per atom and volumes by 2% on average. Its competing phases and elements may have used any of our builds. Put on one zero, their energies agreed within 0.13 meV per atom in nine of ten, but about one magnetic run in fifty ended in another state."}, "notes": ["A learned potential took the relaxation's first steps, and DFT finished it. No distortion of lower symmetry was looked for, except any that an order of spins or orbitals brings, so the crystal may be unstable against one.", "The hull is built from a list of measured and predicted phases of these elements, in the same method. Most of those were relaxed by a learned potential and then loosely by DFT, which in a few left the potential's cell as it was.", "In our tests the cohesive energies of 22 transition metals missed by 0.4 eV per atom on average, and a compound carries its elements' errors in proportion.", "The states at the Fermi level are averaged over about 0.1 eV.", "A label such as V1 counts that element's sites, in the structure's order.", "Our list of phases has no other structure of this formula, so none was compared.", "r²SCAN puts the magnetic metals Cr, Fe and Co too low in energy beside many of their compounds, so one that has been made can seem unstable, most of all where that element is among its competing phases. In our tests, the formation energies of CoSb, Co₂P, Zr₂Co, HfCo₂, FeGe, FeSi and Cr₃Si lay about 0.1 to 0.2 eV per atom above measured ones, but those of Pt's alloys with Cr or Fe (CrPt₃, FePt, FePt₃ and Fe₃Pt) lay about as far below.", "r²SCAN can give a metal moments that are too large, or that the real one lacks, and can choose the wrong order."], "values": {"formation_energy_eV_per_atom": -0.071, "energy_above_hull_meV_per_atom": 85, "cohesive_energy_eV_per_atom": 4.63, "band_gap_eV": 0.0, "states_at_fermi_level_per_eV_per_atom": 0.58, "unenhanced_sommerfeld_coefficient_mJ_per_K2_per_mol_of_atoms": 1.36, "density_g_per_cm3": 9.28, "volume_Å3_per_atom": 12.31, "magnetic_order": "ferrimagnetic", "kind_of_order_is_decided_in_this_method": true, "net_moment_μB_per_formula_unit": 1.11, "dimensions_of_bonding": 3, "is_polar": false, "nearest_neighbours_Å": {"V–Co": 2.41, "Pd–Pd": 2.6, "V–Pd": 2.6}, "neighbours": {"V1": "6 Pd at 2.60 Å and 6 Co at 2.64 Å [cuboctahedron]", "V2": "9 Co (3 at 2.41 and 6 at 2.61 Å) and 3 Pd at 2.72 Å [anticuboctahedron]", "Co": "4 V (1 at 2.41, 2 at 2.61 and 1 at 2.64 Å), 6 Co (2 at 2.47, 2 at 2.56 and 2 at 2.64 Å) and 2 Pd at 2.62 Å [anticuboctahedron]", "Pd": "4 Pd at 2.60 Å, 4 V (2 at 2.60 and 2 at 2.72 Å) and 4 Co at 2.62 Å [cuboctahedron]"}, "shortest_distances_of_other_pairs_Å": {"V–V": 3.48}, "lowest_mixture_of_other_formulas": [{"formula": "VPd2", "space_group": "Immm", "share_of_atoms": 0.375, "formation_energy_eV_per_atom": -0.314, "structure_is_from": "the Materials Project"}, {"formula": "Co", "share_of_atoms": 0.375}, {"formula": "VCo", "space_group": "Pm-3m", "share_of_atoms": 0.25, "formation_energy_eV_per_atom": -0.155, "structure_is_from": "the Materials Project"}], "energy_above_that_mixture_meV_per_atom": 85}, "structure": {"cell": {"a": 5.206, "c": 18.888}, "sites": [["V", "3a", 0, 0, 0], ["V", "6c", 0, 0, 0.2131], ["Co", "18h", 0.1641, 0.8359, 0.5523], ["Pd", "9e", 0.5, 0, 0]], "relaxed_in": "r²SCAN", "before_relaxation": {"source": "a guess, made by putting other elements into another crystal's structure, and relaxing or resizing it with learned potentials", "space_group": "R-3m", "cell": {"a": 5.218, "c": 18.74}, "sites": [["V", "3a", 0, 0, 0], ["V", "6c", 0, 0, 0.2108], ["Co", "18h", 0.1655, 0.8345, 0.5524], ["Pd", "9e", 0.5, 0, 0]]}}, "notes_on_the_results": {"notes": ["The formation energy is relative to bcc V, ferromagnetic fcc Co (lower in r²SCAN than its usual form) and fcc Pd (ferromagnetic in r²SCAN, unlike the real metal; the moments lower that metal by about 10 meV per Pd atom).", "The relaxed crystal is itself among the listed phases, one built by analogy with a form of VCo₂Ni."]}, "run_times": {"relaxation_and_ground_state": ["The learned potential PET-OMat, first guess at the structure, which DFT may not use (12 atoms): 12 s on 4 vCPUs (AMD EPYC).", "r²SCAN single point (12 atoms, 108 k-points, spin-polarised): 4.1 min on 4 vCPUs (Intel Xeon).", "r²SCAN single point (12 atoms, 320 k-points, spin-polarised, light settings): 2.1 min on 16 vCPUs (Intel Xeon).", "r²SCAN relaxation, 2 runs (12 atoms, 245 k-points, spin-polarised): 22 s (7 steps) and 70 s (6 steps) on 16 vCPUs (Intel Xeon).", "r²SCAN single point, 12 runs (12 atoms, light settings): from 16 s (320 k-points) to 59 s (320 k-points, spin-polarised) on 4 vCPUs (Intel Xeon), summing to 7.5 min.", "r²SCAN single point, 41 runs (spin-polarised): from 18 s to 2.2 min (both of those: 12 atoms, 320 k-points, light settings) on 16 vCPUs (Intel Xeon), summing to 32 min.", "r²SCAN single point, with its SCF unconverged (12 atoms, 320 k-points, spin-polarised, light settings): 6.1 min on 4 vCPUs (Intel Xeon).", "r²SCAN single point with band energies (12 atoms, 675 k-points, bands at 165 k-points, spin-polarised): 32 s on 16 vCPUs (Intel Xeon).", "Together these used 11 vCPU-hours."]}}